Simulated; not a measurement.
{"formula": "Ge2SeS", "space_group": "P2_1/m", "property": "Bader charges", "method": {"name": "r²SCAN+rVV10, with Bader's analysis of the density", "program": "our DFT code", "known_error": "In our tests on over 100 crystals, our DFT code's and VASP's mean charges of an element differed by 0.01 e in the median, and by about 0.3 e at most, in perchlorates, where our DFT code's match a calculation with all the electrons."}, "notes": ["Sites are numbered by element in the order of the structure's list, and are given only where an element's atoms differ by 0.05 e or more.", "A Bader charge is not an oxidation state: in a salt it's usually smaller, and in an alloy it also counts how the atoms share the space.", "Our own script averages the atoms' charges, and gives any maximum of the density on a bond between two like atoms of a non-metal or metalloid to those atoms.", "The remaining notes are on the crystal's structure and ground state.", "The gap in r²SCAN+rVV10 is typically 20 to 30% too narrow, by our tests."], "structure": {"cell": {"a": 4.499, "b": 3.708, "c": 10.725, "beta": 90.54}, "sites": [["Ge", "2e", 0.1103, 0.25, 0.3669], ["Ge", "2e", 0.3631, 0.25, 0.8847], ["Se", "2e", 0.5082, 0.25, 0.6536], ["S", "2e", 0.9856, 0.25, 0.1462]], "relaxed_in": "r²SCAN+rVV10", "starting_structure": "an ordered model of a disordered alloy, made by putting other elements into a structure from the Materials Project or the Crystallography Open Database and relaxing it with the learned potential PET-OMat"}, "values": {"mean_charges_e": {"Ge": 0.77, "Se": -0.68, "S": -0.86}, "charges_of_unlike_sites_e": {"Ge1": 0.74, "Ge2": 0.8}, "mean_basin_volumes_Å3": {"Ge": 19.1, "Se": 26.9, "S": 24.4}}, "ground_state": {"method": "r²SCAN+rVV10", "program": "our DFT code", "energy_above_hull_meV_per_atom": 30, "magnetic_order": "none"}, "run_times": {"this_property": ["Our DFT code, r²SCAN+rVV10 single point with Bader charges (8 atoms, 216 k-points): 16 s on 4 vCPUs (AMD EPYC)."]}}